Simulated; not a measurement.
{"series": "Loss of L from MgCp2L as a neutral molecule, in the gas", "what_changes": "the ligand L", "about": "These values are gathered from the members' own records, and the series may have further members that aren't given here. A pair of members is compared in the methods that have both. The methods disagree on it if two put it in opposite orders, each by more than any stated margin, and it's otherwise too close to tell if one is within that margin. Signs are counted likewise. A percentage is null where the mean size is within the margin. Agreement between methods doesn't show that they're right.", "quantities": [{"quantity": "the reaction's enthalpy at 298 K, in kJ/mol", "methods_and_checks": ["Single points, in Gaussian bases, on PBE0-D3(BJ) structures, with shared vibrational and spin–orbit terms. CCSD(T) is in a triple-zeta basis, with MP2's correction to quadruple zeta. A member may never have been made. The check that follows covers only the members that are marked as within it. On 25 measured binding enthalpies of neutral ligands (mostly CO on transition metals, and amines and ethers on group 13), ωB97M-V is off by a mean of 13 kJ/mol (12%), and misses the marks that were set beforehand."], "members": [{"member": "MgCp2(C2H4) (L = C2H4, ethylene)", "note": "In the lowest form found, C2H4 is only loosely held, over 1.3 times the sum of the covalent radii from the centre.", "ωB97M-V": 4.7, "PBE0-D3(BJ)": 5.9, "r²SCAN-D4": 4.1, "ωB97M(2)": 4.1, "CCSD(T)": 5.1}, {"member": "MgCp2(CO) (L = CO, carbonyl)", "note": "In the lowest form found, CO is only loosely held, over 1.3 times the sum of the covalent radii from the centre.", "ωB97M-V": 4.7, "PBE0-D3(BJ)": 5.0, "r²SCAN-D4": 5.2, "ωB97M(2)": 4.8, "CCSD(T)": 5.0}, {"member": "MgCp2(PH3) (L = PH3, phosphine)", "note": "In the lowest form found, PH3 is only loosely held, over 1.3 times the sum of the covalent radii from the centre.", "ωB97M-V": 6.5, "PBE0-D3(BJ)": 6.6, "r²SCAN-D4": 6.1, "ωB97M(2)": 6.7, "CCSD(T)": 7.3}, {"member": "MgCp2(PMe3) (L = PMe3, trimethylphosphine)", "ωB97M-V": 29.2, "PBE0-D3(BJ)": 35.9, "r²SCAN-D4": 29.4, "ωB97M(2)": 27.5, "CCSD(T)": 27.4}, {"member": "MgCp2(AsH3) (L = AsH3, arsine)", "note": "In the lowest form found, AsH3 is only loosely held, over 1.3 times the sum of the covalent radii from the centre.", "ωB97M-V": 6.9, "PBE0-D3(BJ)": 7.1, "r²SCAN-D4": 6.1, "ωB97M(2)": 7.3, "CCSD(T)": 8.3}, {"member": "MgCp2(NH3) (L = NH3, ammine)", "ωB97M-V": 35.9, "PBE0-D3(BJ)": 35.1, "r²SCAN-D4": 35.3, "ωB97M(2)": 34.0, "CCSD(T)": 33.6}, {"member": "MgCp2(NH2Me) (L = NH2Me, methylamine)", "ωB97M-V": 45.5, "PBE0-D3(BJ)": 49.8, "r²SCAN-D4": 47.5, "ωB97M(2)": 46.0, "CCSD(T)": 44.2}, {"member": "MgCp2(NHMe2) (L = NHMe2, dimethylamine)", "ωB97M-V": 51.0, "PBE0-D3(BJ)": 54.3, "r²SCAN-D4": 51.4, "ωB97M(2)": 51.9, "CCSD(T)": 51.1}, {"member": "MgCp2(NMe3) (L = NMe3, trimethylamine)", "ωB97M-V": 22.6, "PBE0-D3(BJ)": 15.7, "r²SCAN-D4": 14.4, "ωB97M(2)": 20.0, "CCSD(T)": 22.2}, {"member": "MgCp2(py) (L = py, pyridine)", "ωB97M-V": 39.4, "PBE0-D3(BJ)": 38.3, "r²SCAN-D4": 39.3, "ωB97M(2)": 39.0, "CCSD(T)": 40.2}, {"member": "MgCp2(NCMe) (L = NCMe, acetonitrile)", "ωB97M-V": 18.0, "PBE0-D3(BJ)": 18.8, "r²SCAN-D4": 20.9, "ωB97M(2)": 16.9, "CCSD(T)": 16.9}, {"member": "MgCp2(OH2) (L = OH2, aqua)", "ωB97M-V": 24.5, "PBE0-D3(BJ)": 21.5, "r²SCAN-D4": 25.3, "ωB97M(2)": 21.8, "CCSD(T)": 21.6}, {"member": "MgCp2(OMe2) (L = OMe2, dimethyl ether)", "ωB97M-V": 23.0, "PBE0-D3(BJ)": 16.5, "r²SCAN-D4": 18.7, "ωB97M(2)": 19.9, "CCSD(T)": 21.8}, {"member": "MgCp2(thf) (L = thf, tetrahydrofuran)", "ωB97M-V": 33.4, "PBE0-D3(BJ)": 26.8, "r²SCAN-D4": 28.9, "ωB97M(2)": 30.3, "CCSD(T)": 32.3}, {"member": "MgCp2(SMe2) (L = SMe2, dimethyl sulfide)", "ωB97M-V": 16.1, "PBE0-D3(BJ)": 17.1, "r²SCAN-D4": 14.5, "ωB97M(2)": 13.5, "CCSD(T)": 14.4}], "agreement": {"margin": 4.0, "all methods": {"on_each_member's_sign": {"agree": 15, "disagree": 0}, "on_each_pair's_order": {"agree": 82, "disagree": 2, "too_close_to_tell": 21}}, "PBE0-D3(BJ) against ωB97M-V": {"on_each_member's_sign": {"agree": 15, "disagree": 0}, "on_each_pair's_order": {"agree": 85, "disagree": 1, "too_close_to_tell": 19}, "mean_difference": -0.467, "mean_absolute_difference_as_percent_of_the_mean_size": 11.8, "mean_absolute_difference_in_changes_between_members_as_percent_of_their_mean_size": 25.5}, "r²SCAN-D4 against ωB97M-V": {"on_each_member's_sign": {"agree": 15, "disagree": 0}, "on_each_pair's_order": {"agree": 87, "disagree": 1, "too_close_to_tell": 17}, "mean_difference": -0.953, "mean_absolute_difference_as_percent_of_the_mean_size": 7.7, "mean_absolute_difference_in_changes_between_members_as_percent_of_their_mean_size": 16.9}, "ωB97M(2) against ωB97M-V": {"on_each_member's_sign": {"agree": 15, "disagree": 0}, "on_each_pair's_order": {"agree": 90, "disagree": 0, "too_close_to_tell": 15}, "mean_difference": -1.18, "mean_absolute_difference_as_percent_of_the_mean_size": 6.1, "mean_absolute_difference_in_changes_between_members_as_percent_of_their_mean_size": 9.6}, "CCSD(T) against ωB97M-V": {"on_each_member's_sign": {"agree": 15, "disagree": 0}, "on_each_pair's_order": {"agree": 92, "disagree": 0, "too_close_to_tell": 13}, "mean_difference": -0.667, "mean_absolute_difference_as_percent_of_the_mean_size": 4.9, "mean_absolute_difference_in_changes_between_members_as_percent_of_their_mean_size": 8.4}}}, {"quantity": "the length of the bond that breaks, in Å", "methods_and_checks": ["Relaxed in PBE0-D3(BJ), in the DFT code. On 33 measured gas-phase bond lengths, PBE0-D3(BJ) is off by a mean of 0.009 Å (0.5%), and passes the marks that were set beforehand."], "members": [{"member": "MgCp2(PMe3) (L = PMe3, trimethylphosphine)", "PBE0-D3(BJ)": 2.651}, {"member": "MgCp2(NH3) (L = NH3, ammine)", "PBE0-D3(BJ)": 2.183}, {"member": "MgCp2(NH2Me) (L = NH2Me, methylamine)", "PBE0-D3(BJ)": 2.125}, {"member": "MgCp2(NHMe2) (L = NHMe2, dimethylamine)", "PBE0-D3(BJ)": 2.131}, {"member": "MgCp2(NMe3) (L = NMe3, trimethylamine)", "PBE0-D3(BJ)": 2.479}, {"member": "MgCp2(py) (L = py, pyridine)", "PBE0-D3(BJ)": 2.209}, {"member": "MgCp2(NCMe) (L = NCMe, acetonitrile)", "PBE0-D3(BJ)": 2.195}, {"member": "MgCp2(OH2) (L = OH2, aqua)", "PBE0-D3(BJ)": 2.121}, {"member": "MgCp2(OMe2) (L = OMe2, dimethyl ether)", "PBE0-D3(BJ)": 2.207}, {"member": "MgCp2(thf) (L = thf, tetrahydrofuran)", "PBE0-D3(BJ)": 2.144}, {"member": "MgCp2(SMe2) (L = SMe2, dimethyl sulfide)", "PBE0-D3(BJ)": 2.751}]}]}